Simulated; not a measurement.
{"material": "amorphous SiO₂/largely crystalline HfO₂ with an oxide layer of 50% Dy and 50% Mg", "family": "dipole layers between amorphous silica and largely crystalline hafnia", "design": {"dopant": "Mg", "codopant": "Dy", "share": 50}, "added_cations_1e14_per_cm2": {"Dy": 3.63, "Mg": 3.63}, "method": "Learned potentials made this structure. NEP89 quenched the two films, and PET-MAD relaxed them, and then, with every mass set to 25 u, melted the middle of the stack at 5000 K, held it at 3200 K for 4.5 ps, cooled it to 1400 K in 9 ps and then to 100 K, and relaxed it. r²SCAN in our DFT code at 500 eV (PAW, Γ point, dipole correction) then relaxed it for up to 12 steps, towards 0.12 eV/Å. Atoms tagged 0 stayed where the potentials put them, and those tagged 2 moved as one body. The undoped stacks' and crystalline oxides' values were calculated beforehand in our DFT code, with the same PAW files. A threshold shift is the vacuum step of a blank, which is the same stack with a layer of HfO₂, less this stack's. The learned potential is poor for open 4f shells, so it melted Y in place of Dy, and only the DFT relaxation tells the two apart. There Dy is trivalent, with its 4f electrons held in the core, so their levels are left out of the gap.", "check_against_measurements": "This method missed its check: for six elements, differences between mean shifts were 0.32 V off, where 0.25 was allowed and predicting no change gives 0.44. That supports a large change's direction, and not its size. The other quantities are unchecked. Measured with Dy alone, in other stacks: about −0.25 V from a 1 nm cap, of which an unknown share reached the interface (Van Elshocht et al., Journal of Vacuum Science and Technology B 27, 209, 2009).", "limits": "There is no silicon channel, gate metal or fixed charge, and the layer was put at the interface by hand. The potentials have no explicit long-range electrostatics. PET-MAD's energies favour large dipoles more than r²SCAN's do, so it probably exaggerates differences between layers. The slab's free faces can set its gap. The melt's height is fixed by an assumed volume for each oxide, which the added thickness mostly repeats.", "note": "This is one small glass. Its step scatters from glass to glass by 0.6 to 1.2 V, depending on the layer, so only the mean of many is a prediction. A state's shares are as our DFT code divides it among the atoms, and another division would give other shares.", "caution": "Some of these results are doubtful; see the notes after them.", "zero_of_the_shifts": "The blank only adds HfO₂ to HfO₂, which should shift nothing, yet its vacuum step lies 0.26 ± 0.05 V from that of the stack with no layer, for an unknown cause. So the zero of these shifts is unsure by about that much, and those from the blank were mostly more negative than the measured ones.", "threshold_shift_of_all_cells_V": {"mean": -0.388, "standard_error": 0.078, "cells": 128, "mean_from_the_stack_with_no_layer": -0.124}, "r2SCAN": {"vacuum_step_hafnia_less_silica_eV": -1.966, "slab_gap_eV": 4.086, "highest_filled_state_shares": {"O": 0.95, "Si": 0.02, "Hf": 0.01, "Dy": 0.01, "Mg": 0.01}, "lowest_empty_state_shares": {"O": 0.38, "Si": 0.0, "Hf": 0.61, "Dy": 0.0, "Mg": 0.0}, "threshold_shift_V": 0.551, "largest_force_left_eV_per_angstrom": 0.103, "dopants": {"Dy": {"effective_coordination_number": 4.93, "oxygen_bond_angstrom": 2.25, "share_of_its_oxygens_on_Si": 0.47, "share_of_its_oxygens_on_Hf": 0.68}, "Mg": {"effective_coordination_number": 4.02, "oxygen_bond_angstrom": 1.991, "share_of_its_oxygens_on_Si": 0.2, "share_of_its_oxygens_on_Hf": 0.87}}, "Si_O_Si_bridges": 42, "oxygens_on_one_Si": 12, "O_O_bonds": 0}, "structure_from_the_learned_potentials": {"cell_angstrom": [10.5, 10.5, 28.0], "elements": "O O O O O Si Si O Si Si Si O Si Si O O O Si O Si Si O O Si Si Si O O O O O Si O O O O O O O O Si O O O Si O O O O O O O O Si O O O Si Si O Si Si Si O Si O Si O O O O O Hf O O O Hf O Hf O O O O O O O Hf O O O Hf Hf O O O O Hf O O O O O O Hf Hf O Hf O Hf O O Hf O O Hf Hf O O Hf O Hf O Hf O Hf O Hf O O Hf O Hf O O Hf O O O O O O O Hf Hf O O O Dy Mg Mg Dy O O O Dy Mg Dy O O O Mg O", "tags": "101011000000111100101101001100010011001110100001010111001011010010110110211222221212112212212221212111111112222111222112211211122212121221211211111111111111111111", "positions_angstrom": [[3.821, 5.622, 14.724], [6.463, 9.793, 5.061], [7.745, 5.573, 12.234], [7.145, 3.904, 5.442], [9.838, 4.45, 12.871], [9.249, 0.847, 8.809], [5.062, 9.721, 5.899], [4.737, 3.018, 5.985], [2.286, 0.317, 5.979], [1.471, 7.931, 7.248], [6.609, 5.971, 8.334], [3.157, 4.156, 7.715], [0.366, 7.939, 12.473], [9.316, 5.38, 11.652], [1.398, 8.161, 8.849], [5.685, 4.39, 11.221], [5.326, 6.929, 7.96], [5.747, 4.28, 6.177], [0.49, 1.761, 12.456], [3.699, 2.698, 7.175], [2.312, 7.597, 10.062], [5.125, 2.0, 10.988], [3.79, 0.089, 5.343], [6.078, 2.93, 11.909], [8.681, 3.822, 6.01], [6.807, 9.943, 8.328], [5.228, 9.44, 12.222], [3.793, 8.311, 10.094], [4.597, 8.189, 5.789], [6.177, 4.528, 7.728], [0.676, 4.201, 8.354], [3.843, 2.166, 9.988], [8.748, 3.639, 7.63], [8.982, 10.395, 5.122], [9.372, 4.699, 10.194], [7.094, 6.018, 9.821], [1.889, 9.407, 6.69], [8.011, 6.479, 7.613], [9.584, 10.289, 9.948], [7.594, 0.823, 8.666], [2.208, 4.527, 8.977], [4.516, 2.015, 8.394], [1.574, 1.943, 18.367], [9.978, 0.842, 7.338], [9.97, 1.032, 5.722], [5.452, 10.163, 7.438], [8.366, 7.775, 5.299], [2.899, 3.51, 10.047], [2.732, 6.909, 6.995], [1.678, 7.995, 11.486], [0.962, 0.732, 5.114], [9.509, 0.26, 17.234], [2.746, 1.222, 10.819], [2.126, 1.588, 12.314], [9.45, 2.54, 5.363], [2.49, 1.681, 6.852], [5.592, 7.104, 11.488], [7.912, 9.303, 5.64], [5.22, 8.567, 10.838], [6.303, 9.179, 9.728], [9.066, 6.73, 6.354], [6.441, 5.787, 11.253], [4.341, 6.862, 6.65], [4.889, 5.607, 5.745], [5.73, 9.218, 13.792], [9.337, 5.275, 5.672], [9.728, 3.74, 8.93], [5.876, 7.633, 14.277], [0.046, 7.358, 6.684], [2.356, 5.972, 9.715], [9.682, 2.251, 9.552], [7.828, 9.237, 7.274], [9.645, 9.248, 21.399], [1.556, 2.195, 15.438], [4.131, 2.16, 15.367], [0.258, 0.499, 21.12], [6.976, 7.498, 22.49], [5.825, 2.248, 22.929], [4.386, 2.246, 21.41], [3.017, 9.24, 22.872], [9.441, 9.128, 19.16], [0.573, 5.749, 22.935], [9.285, 2.093, 19.294], [5.826, 5.752, 22.929], [7.315, 5.636, 15.184], [4.3, 2.737, 19.091], [6.977, 3.999, 22.495], [3.016, 5.743, 22.883], [4.23, 9.014, 19.255], [0.258, 3.997, 21.123], [9.642, 2.249, 21.402], [0.344, 5.71, 17.266], [2.98, 0.497, 20.924], [5.505, 3.996, 21.113], [3.016, 2.239, 22.888], [5.169, 4.498, 16.865], [9.644, 5.749, 21.398], [1.357, 10.366, 16.366], [0.573, 2.246, 22.939], [7.147, 5.618, 18.804], [10.004, 3.815, 17.401], [9.478, 7.438, 17.0], [0.899, 4.999, 15.421], [3.037, 0.526, 15.283], [5.376, 6.26, 15.762], [7.299, 9.638, 13.949], [0.258, 1.857, 16.895], [5.507, 7.495, 21.104], [4.388, 5.745, 21.409], [2.983, 7.484, 20.924], [8.264, 2.252, 22.867], [8.073, 7.453, 18.654], [2.492, 3.094, 12.987], [4.284, 5.879, 19.356], [1.725, 7.494, 22.509], [1.723, 3.994, 22.515], [8.233, 3.998, 20.91], [4.29, 7.493, 17.086], [2.93, 7.352, 18.644], [8.233, 0.503, 20.91], [6.974, 0.499, 22.493], [9.612, 5.832, 19.149], [0.35, 9.048, 17.454], [8.264, 9.249, 22.86], [5.506, 4.45, 18.773], [6.923, 9.09, 19.083], [8.168, 0.307, 18.759], [2.98, 3.986, 20.931], [0.574, 9.246, 22.936], [4.39, 9.245, 21.401], [4.704, 9.837, 14.897], [1.725, 0.494, 22.511], [9.5, 2.686, 14.986], [0.261, 7.499, 21.115], [8.597, 3.957, 18.829], [5.825, 9.248, 22.923], [8.265, 5.752, 22.862], [1.573, 7.39, 16.873], [8.235, 7.496, 20.908], [2.61, 0.458, 13.353], [6.959, 2.998, 18.306], [5.503, 0.498, 21.108], [0.655, 3.397, 14.093], [5.425, 9.229, 17.632], [3.957, 0.225, 17.311], [6.874, 7.82, 16.866], [7.617, 2.43, 12.038], [7.901, 3.866, 14.026], [3.983, 3.692, 14.179], [2.37, 3.589, 19.086], [8.066, 7.782, 14.938], [9.945, 9.24, 12.667], [5.768, 3.284, 13.48], [0.762, 7.413, 13.93], [5.237, 1.996, 17.132], [2.093, 6.557, 14.964], [9.206, 0.571, 11.904], [9.949, 6.825, 11.649], [1.673, 9.021, 18.884], [6.674, 0.401, 17.401], [2.693, 0.28, 18.891], [1.87, 5.429, 18.483]]}, "structure_after_r2SCAN": {"cell_angstrom": [10.5, 10.5, 28.0], "elements": "O O O O O Si Si O Si Si Si O Si Si O O O Si O Si Si O O Si Si Si O O O O O Si O O O O O O O O Si O O O Si O O O O O O O O Si O O O Si Si O Si Si Si O Si O Si O O O O O Hf O O O Hf O Hf O O O O O O O Hf O O O Hf Hf O O O O Hf O O O O O O Hf Hf O Hf O Hf O O Hf O O Hf Hf O O Hf O Hf O Hf O Hf O Hf O O Hf O Hf O O Hf O O O O O O O Hf Hf O O O Dy Mg Mg Dy O O O Dy Mg Dy O O O Mg O", "tags": "101011000000111100101101001100010011001110100001010111001011010010110110211222221212112212212221212111111112222111222112211211122212121221211211111111111111111111", "positions_angstrom": [[3.979, 5.282, 14.225], [6.463, 9.793, 5.061], [7.739, 5.426, 12.174], [7.145, 3.904, 5.442], [9.823, 4.109, 12.706], [9.256, 0.796, 8.826], [5.062, 9.721, 5.899], [4.737, 3.018, 5.985], [2.286, 0.317, 5.979], [1.471, 7.931, 7.248], [6.609, 5.971, 8.334], [3.157, 4.156, 7.715], [0.415, 7.683, 12.458], [9.295, 5.166, 11.596], [1.35, 8.098, 8.854], [5.796, 4.178, 11.026], [5.326, 6.929, 7.96], [5.747, 4.28, 6.177], [0.509, 1.294, 12.198], [3.699, 2.698, 7.175], [2.301, 7.512, 10.017], [5.011, 1.82, 10.959], [3.79, 0.089, 5.343], [6.1, 2.715, 11.737], [8.681, 3.822, 6.01], [6.807, 9.943, 8.328], [5.286, 9.226, 12.062], [3.746, 8.272, 9.975], [4.597, 8.189, 5.789], [6.177, 4.528, 7.728], [0.676, 4.201, 8.354], [3.788, 2.042, 9.903], [8.748, 3.639, 7.63], [8.982, 10.395, 5.122], [9.303, 4.601, 10.115], [7.155, 6.005, 9.799], [1.889, 9.407, 6.69], [8.011, 6.479, 7.613], [9.513, 10.198, 9.957], [7.593, 0.816, 8.687], [2.199, 4.458, 8.977], [4.516, 2.015, 8.394], [1.65, 1.368, 17.957], [9.978, 0.842, 7.338], [9.97, 1.032, 5.722], [5.452, 10.163, 7.438], [8.366, 7.775, 5.299], [2.823, 3.372, 10.023], [2.732, 6.909, 6.995], [1.701, 7.843, 11.477], [0.962, 0.732, 5.114], [9.589, -0.38, 16.704], [2.713, 0.935, 10.485], [2.138, 1.123, 12.012], [9.45, 2.54, 5.363], [2.49, 1.681, 6.852], [5.422, 6.86, 11.275], [7.912, 9.303, 5.64], [5.2, 8.387, 10.674], [6.315, 9.058, 9.649], [9.066, 6.73, 6.354], [6.44, 5.631, 11.166], [4.341, 6.862, 6.65], [4.889, 5.607, 5.745], [5.897, 8.858, 13.536], [9.337, 5.275, 5.672], [9.748, 3.662, 8.888], [6.124, 7.247, 13.838], [0.046, 7.358, 6.684], [2.378, 5.892, 9.72], [9.774, 2.184, 9.507], [7.828, 9.237, 7.274], [9.783, 8.642, 20.856], [1.608, 1.674, 15.08], [4.163, 1.645, 14.89], [0.396, -0.107, 20.577], [7.115, 6.892, 21.947], [5.963, 1.642, 22.386], [4.524, 1.641, 20.867], [3.155, 8.634, 22.329], [9.56, 8.533, 18.65], [0.711, 5.143, 22.392], [9.394, 1.499, 18.716], [5.964, 5.146, 22.386], [7.534, 5.243, 14.888], [4.46, 2.192, 18.518], [7.116, 3.393, 21.952], [3.154, 5.137, 22.34], [4.344, 8.435, 18.742], [0.397, 3.391, 20.58], [9.78, 1.643, 20.859], [0.481, 5.148, 16.799], [3.118, -0.109, 20.381], [5.644, 3.391, 20.57], [3.155, 1.633, 22.345], [5.269, 3.987, 16.275], [9.782, 5.143, 20.855], [1.474, 9.832, 15.969], [0.712, 1.64, 22.396], [7.265, 5.064, 18.282], [10.12, 3.262, 16.872], [9.605, 6.865, 16.512], [1.126, 4.48, 14.976], [3.097, 0.019, 14.89], [5.568, 5.824, 15.275], [7.43, 9.374, 13.654], [0.318, 1.257, 16.508], [5.645, 6.889, 20.561], [4.526, 5.139, 20.866], [3.121, 6.879, 20.381], [8.402, 1.646, 22.324], [8.174, 6.892, 18.129], [2.526, 2.607, 12.705], [4.412, 5.297, 18.816], [1.864, 6.888, 21.966], [1.862, 3.388, 21.972], [8.371, 3.392, 20.367], [4.429, 6.963, 16.592], [3.068, 6.792, 18.156], [8.371, -0.103, 20.367], [7.112, -0.107, 21.95], [9.735, 5.242, 18.631], [0.472, 8.456, 16.981], [8.402, 8.643, 22.317], [5.625, 3.902, 18.171], [7.026, 8.53, 18.59], [8.274, -0.299, 18.235], [3.119, 3.38, 20.388], [0.712, 8.64, 22.393], [4.528, 8.639, 20.858], [4.863, 9.32, 14.71], [1.864, -0.111, 21.968], [9.531, 2.054, 14.549], [0.399, 6.893, 20.572], [8.712, 3.394, 18.292], [5.964, 8.642, 22.38], [8.403, 5.146, 22.319], [1.728, 6.827, 16.47], [8.373, 6.89, 20.364], [2.644, -0.074, 12.964], [7.1, 2.485, 17.67], [5.642, -0.107, 20.565], [0.694, 2.872, 13.734], [5.518, 8.719, 17.113], [4.05, -0.249, 16.896], [7.011, 7.357, 16.37], [7.611, 2.137, 11.849], [7.969, 3.417, 13.837], [3.986, 3.311, 13.913], [2.539, 3.007, 18.542], [8.311, 7.388, 14.477], [9.911, 8.895, 12.748], [5.823, 3.066, 13.308], [0.804, 7.113, 13.896], [5.389, 1.445, 16.573], [2.254, 6.095, 14.593], [9.079, 0.213, 11.989], [9.999, 6.574, 11.66], [1.776, 8.453, 18.425], [6.796, -0.146, 16.899], [2.76, -0.291, 18.4], [1.994, 4.838, 18.006]]}, "notes_on_the_results": {"known_limit": "Where our DFT code holds a lanthanide's 4f shell in the core, it uses pslibrary's PAW files with an added f projector. That projector was set by agreement with VASP, so a repeat in VASP isn't wholly independent. "}, "run_times": ["melt and quench of 2 cells with the learned potential PET-MAD, 64 runs (162 atoms): 2,444 to 7,464 s each on 4 vCPUs (AMD EPYC, Intel Xeon).", "r²SCAN relaxation in our DFT code, 128 runs (162 atoms): 111 to 1,557 s each on 16 vCPUs (AMD EPYC, Intel Xeon).", "HSE06 single point in our DFT code, 4 runs (162 atoms): 434 to 1,188 s each on 16 vCPUs (AMD EPYC, Intel Xeon)."]}